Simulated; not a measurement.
{"material": "amorphous La₀.₆Sc₀.₄O₁.₅ on SiGe", "family": "amorphous insulators on silicon, germanium and other cubic channels", "design": {"channel": "SiGe", "host": "La", "guest": "Sc", "share": 0.4, "nitrogen": 0}, "what": "one cell of amorphous La₀.₆Sc₀.₄O₁.₅", "formula": "La24Sc16O60", "method": "Quenched from the melt with the learned potential PET-MAD, which also gave the vibrations, and relaxed with its cell in r²SCAN (our DFT code). The gap with vibrations is from one snapshot, so its difference from the gap at rest is noisy. A gap is at Γ. It passes over one filled level for every 20 anions, and up to as many empty ones that are spread over fewer than ten atoms. The optical permittivity is from r²SCAN in VASP.", "check_against_measurements": {"summary": "This method failed its check, against internal photoemission from one group on 12 channels and photoemission from seven groups on silicon. Between channels, a change in the insulator's conduction edge over the channel's valence edge was 0.68 eV off (root mean square), where 0.5 was allowed and predicting no change gives 0.70. A change of insulator was 0.69 eV off for electrons, against 0.64, and 0.87 for holes, against 0.92. Without silica, both were about twice as far off as predicting no change. Against internal photoemission, the conduction edges of insulators other than silica lay 0.5 eV too low on silicon, on average, and 0.5 eV too high on germanium. Barriers for holes were 0.7 eV too high on average, and Al₂O₃'s and HfO₂'s on silicon 0.9 to 2.3 eV too high. Nine of the alloy channels weren't compared, SiGe among them. The channel's gap, which the barrier for electrons subtracts, is unchecked, as are the density, the permittivity and the bonds.", "properties": {}}, "caveats": ["By our own rule, a cell is partly crystallised if its cations' strongest Bragg peak is over half a perfect crystal's. Glassy ones have 0.15 to 0.4 of it, and some lie between.", "The hybrid's gaps of these glasses can miss those of real films by about 2 eV either way. Silica's is 9.9 eV against a measured 8.9 (Afanas'ev and Stesmans, 2000)."], "quench_ps": 13.8, "partly_crystallised": false, "density_g_cm3": 5.3, "optical_permittivity_zz": 4.222, "gap_ev": {"r2scan": 4.124, "hse06": 5.139, "dielectric_dependent_pbe0": 5.766, "dielectric_dependent_pbe0_with_vibrations": 5.305}, "cations": {"La": {"anions_around": 6.667, "median_bond_angstrom": 2.478}, "Sc": {"anions_around": 5.5, "median_bond_angstrom": 2.091}}, "largest_force_left_ev_angstrom": 0.046, "structure_from_learned_potential": {"lattice_angstrom": [[11.609, 0.0, 0.0], [0.0, 11.609, 0.0], [0.0, 0.0, 11.609]], "sites_fractional": [["Sc", 0.8306, 0.426, 0.3438], ["Sc", 0.0483, 0.0206, 0.6375], ["O", 0.8145, 0.8137, 0.2463], ["La", 0.0948, 0.1878, 0.9019], ["La", 0.2275, 0.8778, 0.3928], ["O", 0.3303, 0.1974, 0.126], ["Sc", 0.9219, 0.2169, 0.1317], ["La", 0.5531, 0.4066, 0.7697], ["O", 0.8315, 0.0997, 0.2393], ["O", 0.1162, 0.5558, 0.8432], ["Sc", 0.4407, 0.8294, 0.0586], ["O", 0.8162, 0.2788, 0.9911], ["Sc", 0.8016, 0.9367, 0.6339], ["La", 0.5851, 0.9387, 0.8241], ["O", 0.3333, 0.6928, 0.3565], ["O", 0.2708, 0.0913, 0.3525], ["O", 0.2106, 0.5519, 0.1156], ["Sc", 0.2928, 0.5432, 0.2809], ["O", 0.9868, 0.5886, 0.0501], ["O", 0.5527, 0.7018, 0.4474], ["La", 0.0643, 0.7041, 0.6995], ["La", 0.6972, 0.1165, 0.4006], ["Sc", 0.7175, 0.687, 0.8805], ["O", 0.0524, 0.9543, 0.3248], ["O", 0.497, 0.7917, 0.6772], ["O", 0.7627, 0.3707, 0.7371], ["O", 0.7358, 0.5418, 0.9867], ["O", 0.0739, 0.334, 0.0524], ["La", 0.6606, 0.3668, 0.0991], ["O", 0.6359, 0.0044, 0.609], ["Sc", 0.9636, 0.1041, 0.3726], ["O", 0.2995, 0.2624, 0.6058], ["La", 0.2153, 0.4052, 0.7252], ["O", 0.0244, 0.3265, 0.7791], ["La", 0.7129, 0.9399, 0.1338], ["La", 0.4337, 0.1255, 0.6092], ["Sc", 0.0416, 0.5409, 0.4387], ["Sc", 0.2232, 0.9039, 0.8774], ["O", 0.1866, 0.9313, 0.5805], ["La", 0.8011, 0.6423, 0.1535], ["O", 0.8821, 0.3805, 0.1872], ["O", 0.0981, 0.4202, 0.5551], ["Sc", 0.3374, 0.8732, 0.6476], ["La", 0.9223, 0.3142, 0.6042], ["La", 0.7494, 0.1873, 0.83], ["La", 0.9137, 0.8144, 0.4058], ["O", 0.9372, 0.5721, 0.2988], ["O", 0.8314, 0.2667, 0.4249], ["O", 0.5641, 0.4729, 0.5637], ["O", 0.8775, 0.4962, 0.5067], ["O", 0.5625, 0.7638, 0.1618], ["O", 0.2454, 0.0223, 0.9898], ["O", 0.7495, 0.8457, 0.7799], ["O", 0.4103, 0.9099, 0.4937], ["O", 0.8822, 0.0817, 0.722], ["O", 0.3623, 0.8917, 0.2177], ["O", 0.5089, 0.1929, 0.4453], ["La", 0.2002, 0.2783, 0.4273], ["La", 0.5274, 0.387, 0.375], ["O", 0.2758, 0.7256, 0.7021], ["O", 0.5086, 0.339, 0.9677], ["Sc", 0.1412, 0.6501, 0.9811], ["O", 0.963, 0.8688, 0.662], ["O", 0.0537, 0.2016, 0.2628], ["O", 0.1403, 0.4552, 0.3165], ["O", 0.0494, 0.1614, 0.5213], ["Sc", 0.0428, 0.4673, 0.1658], ["Sc", 0.5823, 0.8567, 0.5243], ["O", 0.5121, 0.9861, 0.037], ["O", 0.5991, 0.2286, 0.2345], ["O", 0.1049, 0.014, 0.7981], ["O", 0.4209, 0.4526, 0.2086], ["O", 0.7532, 0.7937, 0.5372], ["O", 0.2739, 0.278, 0.8759], ["O", 0.685, 0.4812, 0.2797], ["O", 0.3674, 0.9785, 0.7816], ["O", 0.544, 0.1764, 0.7761], ["O", 0.6046, 0.601, 0.7738], ["La", 0.7282, 0.599, 0.607], ["La", 0.1642, 0.0619, 0.1695], ["O", 0.3137, 0.7554, 0.9496], ["O", 0.996, 0.0799, 0.0402], ["O", 0.74, 0.024, 0.9449], ["O", 0.083, 0.7948, 0.8962], ["La", 0.4124, 0.1398, 0.9406], ["O", 0.5466, 0.7692, 0.9198], ["La", 0.4074, 0.6075, 0.5441], ["La", 0.4453, 0.0876, 0.2606], ["Sc", 0.4869, 0.7896, 0.3084], ["La", 0.9132, 0.4657, 0.8943], ["O", 0.386, 0.5208, 0.7588], ["O", 0.7968, 0.7895, 0.0082], ["O", 0.8592, 0.6228, 0.7735], ["O", 0.0775, 0.699, 0.487], ["La", 0.317, 0.3853, 0.0513], ["O", 0.5913, 0.9404, 0.3429], ["O", 0.8612, 0.0031, 0.4774], ["Sc", 0.4343, 0.6843, 0.812], ["La", 0.9134, 0.9181, 0.8944], ["O", 0.3444, 0.458, 0.4312]]}, "structure_after_r2scan": {"lattice_angstrom": [[11.678, -0.167, 0.093], [-0.167, 11.429, 0.24], [0.093, 0.24, 11.776]], "sites_fractional": [["Sc", 0.8395, 0.4269, 0.343], ["Sc", 0.0502, 0.0211, 0.6403], ["O", 0.8116, 0.8131, 0.2414], ["La", 0.0962, 0.1914, 0.9071], ["La", 0.2195, 0.8746, 0.4022], ["O", 0.332, 0.2005, 0.1226], ["Sc", 0.922, 0.2179, 0.1301], ["La", 0.5457, 0.3964, 0.7705], ["O", 0.8312, 0.1027, 0.2433], ["O", 0.1116, 0.5582, 0.8396], ["Sc", 0.432, 0.8288, 0.0576], ["O", 0.8171, 0.2787, 0.9922], ["Sc", 0.7973, 0.9379, 0.6321], ["La", 0.5808, 0.9365, 0.8196], ["O", 0.3271, 0.6889, 0.3523], ["O", 0.2687, 0.0965, 0.3625], ["O", 0.2193, 0.5493, 0.1077], ["Sc", 0.2992, 0.5398, 0.2701], ["O", 0.9964, 0.5906, 0.0497], ["O", 0.5478, 0.7029, 0.441], ["La", 0.0601, 0.7081, 0.6937], ["La", 0.6958, 0.1168, 0.3988], ["Sc", 0.7169, 0.6839, 0.8813], ["O", 0.0512, 0.9597, 0.3322], ["O", 0.4975, 0.7853, 0.6789], ["O", 0.7601, 0.3762, 0.7295], ["O", 0.7423, 0.5408, 0.9906], ["O", 0.0627, 0.3378, 0.0455], ["La", 0.6677, 0.3675, 0.1013], ["O", 0.6324, 0.0013, 0.6041], ["Sc", 0.9627, 0.113, 0.3749], ["O", 0.3071, 0.2754, 0.6134], ["La", 0.2155, 0.419, 0.7309], ["O", 0.0248, 0.3304, 0.7789], ["La", 0.7062, 0.9363, 0.1295], ["La", 0.4287, 0.1272, 0.6123], ["Sc", 0.0476, 0.5484, 0.4342], ["Sc", 0.2188, 0.9131, 0.8742], ["O", 0.1812, 0.9115, 0.5998], ["La", 0.8186, 0.6411, 0.1489], ["O", 0.8837, 0.3838, 0.1859], ["O", 0.1051, 0.4323, 0.5569], ["Sc", 0.3359, 0.8517, 0.6507], ["La", 0.9266, 0.3146, 0.6062], ["La", 0.7506, 0.1906, 0.8334], ["La", 0.9026, 0.8178, 0.4023], ["O", 0.9486, 0.5731, 0.2946], ["O", 0.8408, 0.2653, 0.4271], ["O", 0.5555, 0.4698, 0.5695], ["O", 0.8826, 0.4994, 0.5037], ["O", 0.5521, 0.7733, 0.1627], ["O", 0.2387, 0.0221, 0.9911], ["O", 0.745, 0.845, 0.7809], ["O", 0.4018, 0.8944, 0.497], ["O", 0.8765, 0.0874, 0.7177], ["O", 0.3552, 0.8991, 0.2198], ["O", 0.5062, 0.1947, 0.4465], ["La", 0.2056, 0.285, 0.4352], ["La", 0.5328, 0.3915, 0.3726], ["O", 0.2815, 0.6846, 0.6806], ["O", 0.5262, 0.3252, 0.967], ["Sc", 0.1481, 0.652, 0.9715], ["O", 0.9556, 0.8729, 0.6686], ["O", 0.0551, 0.2099, 0.2599], ["O", 0.1442, 0.4573, 0.3157], ["O", 0.051, 0.1634, 0.5233], ["Sc", 0.0518, 0.4634, 0.1633], ["Sc", 0.5787, 0.8521, 0.5251], ["O", 0.5091, 0.982, 0.0243], ["O", 0.6026, 0.2281, 0.2395], ["O", 0.1018, 0.0245, 0.7977], ["O", 0.4328, 0.4569, 0.1989], ["O", 0.7471, 0.7901, 0.5419], ["O", 0.2763, 0.2805, 0.8762], ["O", 0.6952, 0.4823, 0.2825], ["O", 0.3633, 0.9692, 0.7744], ["O", 0.5434, 0.1713, 0.7738], ["O", 0.6025, 0.5942, 0.7785], ["La", 0.7319, 0.5871, 0.6151], ["La", 0.1631, 0.0698, 0.174], ["O", 0.3078, 0.7597, 0.9431], ["O", 0.9948, 0.0804, 0.0467], ["O", 0.7387, 0.021, 0.942], ["O", 0.0825, 0.7951, 0.8855], ["La", 0.4097, 0.1395, 0.9433], ["O", 0.5427, 0.7605, 0.9242], ["La", 0.404, 0.6035, 0.5312], ["La", 0.4397, 0.0955, 0.2656], ["Sc", 0.4785, 0.7975, 0.3079], ["La", 0.9192, 0.4657, 0.8996], ["O", 0.3838, 0.5045, 0.8351], ["O", 0.7958, 0.7876, 0.0049], ["O", 0.8593, 0.6252, 0.7733], ["O", 0.0708, 0.7119, 0.4792], ["La", 0.3407, 0.402, 0.0327], ["O", 0.5843, 0.9446, 0.3431], ["O", 0.8571, 0.0031, 0.4759], ["Sc", 0.4413, 0.6718, 0.8189], ["La", 0.91, 0.9173, 0.8877], ["O", 0.3495, 0.4513, 0.417]]}, "run_times": ["r²SCAN and HSE06 on the channel's crystal in our DFT code (8 atoms): 40 s on 16 vCPUs (AMD EPYC).", "melt, quench and vibrations of the glass with PET-MAD, 6 runs (100 atoms): 939 to 1,345 s each on 4 vCPUs (Intel Xeon).", "r²SCAN relaxation of the glass in our DFT code, 6 runs (100 atoms): 107 to 653 s each on 16 vCPUs (AMD EPYC, Intel Xeon).", "levels of the glass in our DFT code, once with HSE06 and twice with dielectric-dependent PBE0, 6 runs (100 atoms): 253 to 316 s each on 16 vCPUs (AMD EPYC).", "melt and quench of the insulator on the channel with PET-MAD, 10 runs (214 atoms): 508 to 1,032 s each on 16 vCPUs (AMD EPYC, Intel Xeon).", "r²SCAN relaxation of the stack in our DFT code, 10 runs (214 atoms): 209 to 1,281 s each on 16 vCPUs (AMD EPYC, Intel Xeon)."]}